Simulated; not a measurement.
{"formula": "KCN", "space_group": "Pmmn", "property": "relaxed structure and formation energy", "method": {"name": "r²SCAN", "program": "dft", "known_error": "On compounds other than oxides and halides in our tests, it missed measured formation enthalpies by 0.06 eV per atom and volumes by 1.6% on average. Its competing phases and elements may have used one too. Put on one zero, their energies agreed within 0.13 meV per atom in nine of ten, but about one magnetic run in fifty ended in another state."}, "notes": ["A learned potential took the relaxation's first steps, and DFT finished it. No distortion of lower symmetry was looked for, except any that an order of spins or orbitals brings, so the crystal may be unstable against one.", "The hull is built from a list of measured and predicted phases of these elements, in the same method. Most of those were relaxed by a learned potential and then loosely by DFT, which in a few left the potential's cell as it was.", "The formation energy is relative to bcc K, graphite and N₂ molecules.", "The gap in r²SCAN is typically 20 to 30% too narrow, by our tests."], "values": {"formation_energy_eV_per_atom": -0.377, "energy_above_hull_meV_per_atom": 121, "cohesive_energy_eV_per_atom": 4.79, "band_gap_eV": 5.68, "gap_is_direct": false, "least_direct_gap_eV": 5.92, "density_g_per_cm3": 1.6, "volume_Å3_per_atom": 22.57, "magnetic_order": "none", "dimensions_of_bonding": 3, "is_polar": false, "nearest_neighbours_Å": {"C–N": 1.17, "K–N": 2.85}, "neighbours": {"K": "4 N (2 at 2.85 and 2 at 3.08 Å) and 4 C (2 at 3.04 and 2 at 3.12 Å) [2 more C at 3.74 Å]", "C": "1 N at 1.17 Å and 4 K (2 at 3.04 and 2 at 3.12 Å)", "N": "1 C at 1.17 Å and 4 K (2 at 2.85 and 2 at 3.08 Å)"}, "lowest_mixture_of_other_formulas": [{"formula": "K2CN2", "space_group": "C2/m", "share_of_atoms": 0.833, "formation_energy_eV_per_atom": -0.598, "structure_is_from": "the Materials Project"}, {"formula": "C", "share_of_atoms": 0.167}], "energy_above_that_mixture_meV_per_atom": 121}, "measured": ["Measured on KCN (Fm-3m): density 1.56 g/cm³.", "Measured on KCN (cubic, Fm-3m): density 1.553 g/cm³ (single crystal, 298 K).", "Measured on KCN (Fm-3m): density 1.52 g/cm³ (289 K).", "Measured on KCN (Fm-3m): formation enthalpy -113 kJ/mol (298 K).", "Measured on KCN (I, Fm-3m): formation enthalpy -113.47 kJ/mol (298.15 K, solution calorimetry)."], "structure": {"origin_choice": 2, "cell": {"a": 4.199, "b": 6.085, "c": 5.3}, "sites": [["K", "2a", 0.25, 0.25, 0.225], ["C", "2b", 0.25, 0.75, 0.3593], ["N", "2b", 0.25, 0.75, 0.1387]], "relaxed_in": "r²SCAN", "before_relaxation": {"source": "a calculated one from the Materials Cloud three-dimensional crystals database, as copied in the data set Massive Atomic Diversity", "space_group": "Pmmn", "origin_choice": 2, "cell": {"a": 4.145, "b": 6.061, "c": 5.267}, "sites": [["K", "2a", 0.25, 0.25, 0.2275], ["C", "2b", 0.25, 0.75, 0.3602], ["N", "2b", 0.25, 0.75, 0.1366]]}}, "notes_on_the_results": {"notes": ["Another structure of this formula, one from the Materials Project in space group Cc, lies 2 meV per atom above the crystal, which counts as a tie, and has nearly the same volume.", "No moments survive from a start with parallel spins.", "The band gap is indirect, from the zone-boundary point k = (0, 0, 0.5) to Γ. The least direct gap lies at a point near k = (0, 0, 0.27). Here k is in the reciprocal axes of the conventional cell."]}, "run_times": {"relaxation_and_ground_state": ["r²SCAN single point, 2 runs (6 atoms): 4 s (72 k-points, spin-polarised) and 4 s (280 k-points) on 4 vCPUs (AMD EPYC).", "r²SCAN relaxation (6 atoms, 72 k-points, 5 steps): 4 s on 4 vCPUs (AMD EPYC).", "r²SCAN single point with band energies, 3 runs (6 atoms, 72 k-points): from 3 s (bands at 7 k-points) to 6 s (bands at 111 k-points) on 4 vCPUs (AMD EPYC), summing to 13 s.", "Together these used 1.7 vCPU-minutes."]}}